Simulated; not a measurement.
{"formula": "MnGa", "space_group": "P4/mmm", "property": "orbital make-up of the electronic states", "method": {"name": "r²SCAN, with Löwdin's projections of the states", "program": "our DFT code", "known_error": "In our tests on 61 crystals, our DFT code and VASP agreed within 0.05 eV on a centre and 1 point on a share nine times in ten, but another choice of orbitals often changes a share by 10 to 60% of itself, and typically moves a centre by 0.1 eV, or by 0.3 for an early metal's d and 0.7 for a metal's p."}, "notes": ["Our DFT code projects the states on free atoms' orbitals, made orthogonal by Löwdin's method, and our own script averages over energy, so counts and shares are approximate.", "A shell's centre is the mean energy of the middle 80% of its filled states, over all its element's atoms, and its marks are the means around their 10% and 90% points. Its count includes its share of the bonds, so a formally empty shell has one too.", "Energies are from the Fermi level, and states are counted down to −12 eV, or −17 for Ga 4s and Ga 4p. A shell may have gaps between its marks, so its centre is a mean and needn't be a level. Weight in a distant band can pull a mark far out, and the centre too.", "Densities of states are of both spins, and are converged to about 5%, except beside narrow peaks and in dips. Those at the Fermi level are averaged over about 0.1 eV, so beside a steep edge they take in its tail.", "The rest of the states lies in shells that aren't named, such as most elements' outer s, or in no orbital, as between the atoms. Most metals' empty p shells aren't projected on, so their neighbours' counts and shares take in part of that weight.", "The remaining notes are on the crystal's structure and ground state.", "r²SCAN can give a metal moments that are too large, or that the real one lacks, and can choose the wrong order.", "r²SCAN's large moments on Mn made several metals' volumes over 5% too large in our tests."], "caution": "The crystal's structure or ground state is in some doubt; see the notes after the results.", "structure": {"cell": {"a": 2.78, "c": 3.654}, "sites": [["Mn", "1a", 0, 0, 0], ["Ga", "1d", 0.5, 0.5, 0.5]], "relaxed_in": "r²SCAN", "starting_structure": "a calculated one from the Materials Project"}, "values": {"filled_shells": {"Mn 3d": {"electrons_per_atom": 5.7, "centre_eV": -2.56, "lower_mark_eV": -4.4, "upper_mark_eV": -0.7}, "Ga 4s": {"electrons_per_atom": 1.1, "centre_eV": -7.23, "lower_mark_eV": -10.2, "upper_mark_eV": -2.9}, "Ga 4p": {"electrons_per_atom": 2.5, "centre_eV": -3.85, "lower_mark_eV": -8.4, "upper_mark_eV": -0.8}}, "states_at_the_fermi_level_per_eV_per_atom": 0.33, "mean_states_per_eV_per_atom_in_ranges_from_the_fermi_level": {"−1.5 to 0 eV": 0.62, "−0.3 to 0 eV": 0.34, "0 to 0.3 eV": 0.37, "0 to 1.5 eV": 0.37}, "shares_at_the_fermi_level_percent": {"Mn 3d": 63, "Ga 4p": 28, "Ga 4s": 1, "the rest": 8}, "states_at_the_fermi_level_per_eV_per_atom_of_its_element": {"Mn 3d": 0.42, "Ga 4s": 0.008, "Ga 4p": 0.19}}, "ground_state": {"method": "r²SCAN", "program": "our DFT code", "energy_above_hull_meV_per_atom": 0, "magnetic_order": "antiferromagnetic"}, "notes_on_the_results": {"notes": ["Within 1.5 eV of the Fermi level the density of states, per eV and atom and averaged over about 0.1 eV, is highest (0.91) at −0.55 eV. Within 1.5 eV of the Fermi level it is lowest (0.30) at −0.05 eV.", "The remaining notes are on the crystal's structure and ground state.", "Against the structure on which the magnetic orders were first compared, the lowest one's relaxation strains the crystal by up to 3.6%."]}, "run_times": {"this_property": ["Our DFT code, r²SCAN single point with density of states (4 atoms, 845 k-points, 5,184-point k-mesh for the density of states, spin-polarised): 16 s on 4 vCPUs (AMD EPYC)."]}}